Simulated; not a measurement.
{"material": "amorphous SiO₂/largely crystalline HfO₂ with an oxide layer of 75% Th and 25% Mg", "family": "dipole layers between amorphous silica and largely crystalline hafnia", "design": {"dopant": "Th", "codopant": "Mg", "share": 25}, "added_cations_1e14_per_cm2": {"Mg": 1.81, "Th": 5.44}, "method": "Learned potentials made this structure. NEP89 quenched the two films, and PET-MAD relaxed them, and then, with every mass set to 25 u, melted the middle of the stack at 5000 K, held it at 3200 K for 4.5 ps, cooled it to 1400 K in 9 ps and then to 100 K, and relaxed it. r²SCAN at 500 eV (PAW, Γ point, dipole correction) then relaxed it for up to 12 steps, towards 0.12 eV/Å. Atoms tagged 0 stayed where the potentials put them, and those tagged 2 moved as one body. The undoped stacks' and crystalline oxides' values were calculated beforehand in the DFT code, with the same PAW files. A threshold shift is the vacuum step of a blank, which is the same stack with a layer of HfO₂, less this stack's.", "check_against_measurements": "This method missed its check: for six elements, differences between mean shifts were 0.32 V off, where 0.25 was allowed and predicting no change gives 0.44. That supports a large change's direction, and not its size. The other quantities are unchecked. No measured shift was compared for Th.", "limits": "There is no silicon channel, gate metal or fixed charge, and the layer was put at the interface by hand. The potentials have no explicit long-range electrostatics. PET-MAD's energies favour large dipoles more than r²SCAN's do, so it probably exaggerates differences between layers. The slab's free faces can set its gap. The melt's height is fixed by an assumed volume for each oxide, which the added thickness mostly repeats.", "note": "This is one small glass. Its step scatters from glass to glass by 0.6 to 1.2 V, depending on the layer, so only the mean of many is a prediction. A state's shares are as the DFT code divides it among the atoms, and another division would give other shares.", "zero_of_the_shifts": "The blank only adds HfO₂ to HfO₂, which should shift nothing, yet its vacuum step lies 0.26 ± 0.05 V from that of the stack with no layer, for an unknown cause. So the zero of these shifts is unsure by about that much, and those from the blank were mostly more negative than the measured ones.", "threshold_shift_of_all_cells_V": {"mean": -0.426, "standard_error": 0.066, "cells": 126, "mean_from_the_stack_with_no_layer": -0.151}, "r2SCAN": {"vacuum_step_hafnia_less_silica_eV": -1.351, "slab_gap_eV": 4.425, "highest_filled_state_shares": {"O": 0.88, "Si": 0.0, "Hf": 0.02, "Mg": 0.0, "Th": 0.1}, "lowest_empty_state_shares": {"O": 0.39, "Si": 0.0, "Hf": 0.61, "Mg": 0.0, "Th": 0.0}, "threshold_shift_V": -0.648, "largest_force_left_eV_per_angstrom": 0.054, "dopants": {"Mg": {"effective_coordination_number": 3.78, "oxygen_bond_angstrom": 1.957, "share_of_its_oxygens_on_Si": 0.88, "share_of_its_oxygens_on_Hf": 0.0}, "Th": {"effective_coordination_number": 5.71, "oxygen_bond_angstrom": 2.332, "share_of_its_oxygens_on_Si": 0.35, "share_of_its_oxygens_on_Hf": 0.54}}, "Si_O_Si_bridges": 42, "oxygens_on_one_Si": 12, "O_O_bonds": 0}, "HSE06_on_that_structure": {"vacuum_step_hafnia_less_silica_eV": -1.485, "slab_gap_eV": 5.434}, "structure_from_the_learned_potentials": {"cell_angstrom": [10.5, 10.5, 29.0], "elements": "O O O O Si O O Si O O O Si O O Si O O Si O O O O O O O O O O Si O Si O Si O O Si O Si O O O O Si O Si O O Si O O Si Si Si O O Si O O O O O Si Si O Si Si O Si Si Si O O O O O O O O O O O Hf Hf O Hf Hf O O O O O O O O O O O O O Hf O Hf O Hf O O O Hf O O O O Hf O O O O O Hf O Hf O Hf Hf Hf Hf Hf Hf Hf Hf O O O Hf Hf O O Hf O O O Hf O Hf O Mg O Th O O O Th O Th Th O O Mg O Th O O Th O O O", "tags": "1011110101001111001100110100100110001000100101010101011100000001010010011121111122212121112221212222221212111222111122121121111121221222222211121111111111111111111111", "positions_angstrom": [[0.918, 1.7, 9.859], [8.316, 8.392, 5.265], [8.224, 0.303, 12.461], [1.76, 2.714, 14.248], [0.415, 2.178, 13.472], [4.998, 7.25, 13.208], [6.318, 6.711, 5.087], [4.596, 2.081, 11.537], [1.421, 1.264, 5.341], [6.568, 0.152, 10.109], [6.534, 1.057, 5.766], [5.37, 5.598, 5.778], [4.142, 9.631, 10.065], [4.135, 5.191, 9.526], [8.678, 7.492, 10.761], [9.771, 2.781, 14.511], [9.181, 1.003, 5.407], [1.27, 0.757, 8.638], [9.757, 8.044, 11.781], [6.109, 1.699, 12.098], [0.269, 9.429, 5.541], [5.67, 9.144, 5.573], [7.23, 7.164, 11.505], [3.152, 7.508, 8.847], [2.613, 5.385, 7.382], [2.861, 5.759, 11.896], [7.86, 4.992, 7.943], [8.038, 2.604, 7.123], [3.257, 4.676, 10.812], [3.978, 0.631, 5.542], [2.709, 4.539, 5.997], [9.107, 6.201, 9.866], [2.741, 8.735, 9.86], [3.137, 3.019, 6.295], [5.168, 0.045, 7.839], [8.206, 8.943, 8.166], [1.564, 9.744, 9.298], [0.126, 0.5, 5.924], [1.202, 4.577, 5.405], [2.591, 0.856, 7.711], [0.234, 2.967, 12.041], [9.595, 8.329, 7.587], [6.825, 8.054, 5.848], [4.216, 3.625, 11.615], [2.78, 1.459, 6.21], [4.504, 1.669, 9.951], [8.992, 4.563, 5.603], [6.407, 7.831, 12.72], [10.44, 6.802, 5.613], [3.67, 1.177, 12.503], [10.389, 5.257, 6.086], [7.578, 6.796, 15.321], [3.793, 6.082, 8.222], [1.877, 4.033, 10.225], [9.708, 3.696, 9.716], [6.824, 0.252, 11.724], [3.939, 5.173, 5.11], [8.042, 10.459, 7.6], [7.034, 8.044, 7.477], [0.086, 0.824, 7.537], [4.993, 6.322, 7.179], [9.786, 8.22, 5.972], [7.77, 4.099, 6.593], [8.291, 8.739, 9.744], [9.235, 4.966, 8.812], [5.106, 0.262, 9.408], [6.305, 4.276, 5.935], [5.329, 0.082, 6.216], [0.542, 3.158, 10.485], [7.97, 1.132, 6.488], [10.423, 5.112, 7.72], [2.508, 8.454, 11.445], [7.536, 9.292, 18.816], [9.914, 7.024, 20.176], [5.744, 7.06, 23.859], [7.119, 6.968, 19.899], [4.567, 3.612, 20.257], [7.646, 1.509, 18.961], [7.15, 3.643, 20.142], [5.612, 2.915, 15.099], [8.506, 1.809, 22.097], [1.786, 8.806, 23.485], [4.372, 0.057, 22.386], [7.82, 3.096, 16.662], [9.62, 3.559, 22.386], [5.979, 5.309, 19.778], [5.784, 5.304, 21.903], [2.087, 5.273, 17.986], [0.417, 0.599, 13.309], [2.544, 1.708, 18.494], [8.185, 7.055, 23.912], [2.934, 0.057, 23.91], [3.257, 5.307, 22.098], [4.739, 5.268, 18.073], [0.493, 7.059, 23.857], [2.954, 3.37, 16.413], [5.744, 3.556, 23.861], [0.536, 8.805, 21.9], [2.934, 3.556, 23.913], [1.785, 5.306, 23.485], [8.185, 0.056, 23.91], [7.038, 8.806, 23.487], [3.579, 7.211, 16.192], [1.786, 1.805, 23.486], [2.234, 8.757, 18.215], [0.534, 5.307, 21.899], [9.93, 0.082, 20.194], [0.809, 8.733, 19.777], [1.892, 3.601, 19.944], [3.257, 1.808, 22.097], [8.508, 8.806, 22.096], [8.505, 5.308, 22.095], [6.104, 4.168, 16.6], [1.963, 10.437, 20.102], [4.583, 6.994, 20.151], [10.157, 1.922, 18.187], [8.185, 3.558, 23.913], [5.784, 1.799, 21.903], [8.607, 3.412, 18.657], [0.534, 1.798, 21.901], [3.372, 10.354, 18.564], [5.208, 2.641, 17.988], [7.037, 1.805, 23.488], [5.98, 8.635, 19.811], [3.326, 6.983, 18.24], [0.751, 5.274, 19.746], [3.336, 3.598, 18.428], [0.893, 1.75, 19.825], [4.371, 3.558, 22.39], [5.931, 2.028, 19.789], [2.934, 7.056, 23.911], [5.785, 8.805, 21.903], [4.906, 0.118, 20.044], [9.622, 0.058, 22.384], [7.037, 5.307, 23.488], [3.257, 8.807, 22.096], [0.494, 3.559, 23.855], [4.372, 7.059, 22.387], [5.744, 0.058, 23.859], [0.493, 0.057, 23.857], [8.459, 0.259, 16.294], [8.953, 0.126, 18.219], [1.915, 6.956, 19.856], [9.622, 7.058, 22.384], [7.371, 7.83, 14.045], [3.844, 9.733, 12.266], [7.312, 5.076, 18.137], [5.044, 8.855, 15.731], [3.755, 0.157, 16.604], [5.978, 9.422, 12.303], [4.779, 8.688, 18.187], [7.686, 1.604, 14.84], [9.999, 4.959, 18.118], [8.664, 7.111, 18.105], [2.714, 7.122, 13.557], [9.055, 6.431, 15.83], [10.11, 8.903, 18.133], [9.916, 9.844, 12.341], [5.823, 0.3, 14.84], [3.761, 1.654, 14.929], [9.882, 3.519, 20.287], [6.587, 5.522, 15.227], [0.85, 4.216, 15.927], [3.387, 9.246, 14.116], [6.974, 7.721, 16.561], [1.383, 5.75, 14.705]]}, "structure_after_r2SCAN": {"cell_angstrom": [10.5, 10.5, 29.0], "elements": "O O O O Si O O Si O O O Si O O Si O O Si O O O O O O O O O O Si O Si O Si O O Si O Si O O O O Si O Si O O Si O O Si Si Si O O Si O O O O O Si Si O Si Si O Si Si Si O O O O O O O O O O O Hf Hf O Hf Hf O O O O O O O O O O O O O Hf O Hf O Hf O O O Hf O O O O Hf O O O O O Hf O Hf O Hf Hf Hf Hf Hf Hf Hf Hf O O O Hf Hf O O Hf O O O Hf O Hf O Mg O Th O O O Th O Th Th O O Mg O Th O O Th O O O", "tags": "1011110101001111001100110100100110001000100101010101011100000001010010011121111122212121112221212222221212111222111122121121111121221222222211121111111111111111111111", "positions_angstrom": [[0.936, 1.691, 9.859], [8.316, 8.392, 5.265], [8.141, 0.281, 12.405], [1.603, 2.708, 14.125], [0.294, 2.127, 13.352], [4.87, 7.294, 13.132], [6.318, 6.711, 5.087], [4.547, 2.106, 11.472], [1.421, 1.264, 5.341], [6.529, 0.149, 10.059], [6.534, 1.057, 5.766], [5.37, 5.598, 5.778], [4.064, 9.67, 10.034], [4.126, 5.205, 9.532], [8.598, 7.461, 10.746], [9.621, 2.713, 14.357], [9.181, 1.003, 5.407], [1.27, 0.757, 8.638], [9.636, 7.966, 11.83], [6.049, 1.692, 12.049], [0.269, 9.429, 5.541], [5.67, 9.144, 5.573], [7.09, 7.144, 11.37], [3.15, 7.517, 8.806], [2.613, 5.385, 7.382], [2.787, 5.765, 11.868], [7.86, 4.992, 7.943], [8.038, 2.604, 7.123], [3.221, 4.692, 10.799], [3.978, 0.631, 5.542], [2.709, 4.539, 5.997], [9.09, 6.188, 9.867], [2.69, 8.731, 9.804], [3.137, 3.019, 6.295], [5.168, 0.045, 7.839], [8.206, 8.943, 8.166], [1.515, 9.724, 9.234], [0.126, 0.5, 5.924], [1.202, 4.577, 5.405], [2.591, 0.856, 7.711], [0.123, 2.968, 11.964], [9.595, 8.329, 7.587], [6.825, 8.054, 5.848], [4.196, 3.65, 11.597], [2.78, 1.459, 6.21], [4.488, 1.714, 9.884], [8.992, 4.563, 5.603], [6.277, 7.818, 12.591], [10.44, 6.802, 5.613], [3.581, 1.195, 12.377], [10.389, 5.257, 6.086], [7.462, 6.748, 15.116], [3.793, 6.082, 8.222], [1.856, 4.032, 10.195], [9.692, 3.666, 9.661], [6.746, 0.238, 11.666], [3.939, 5.173, 5.11], [8.042, 10.459, 7.6], [7.034, 8.044, 7.477], [0.086, 0.824, 7.537], [4.993, 6.322, 7.179], [9.786, 8.22, 5.972], [7.77, 4.099, 6.593], [8.3, 8.747, 9.746], [9.235, 4.966, 8.812], [5.057, 0.28, 9.387], [6.305, 4.276, 5.935], [5.329, 0.082, 6.216], [0.524, 3.152, 10.435], [7.97, 1.132, 6.488], [10.423, 5.112, 7.72], [2.41, 8.451, 11.371], [7.358, 9.28, 18.575], [9.743, 7.013, 19.938], [5.566, 7.051, 23.614], [6.942, 6.962, 19.666], [4.394, 3.606, 20.014], [7.472, 1.501, 18.721], [6.969, 3.627, 19.91], [5.442, 2.95, 14.877], [8.329, 1.8, 21.851], [1.609, 8.796, 23.24], [4.195, 0.048, 22.14], [7.649, 3.108, 16.447], [9.442, 3.55, 22.14], [5.8, 5.302, 19.54], [5.607, 5.294, 21.658], [1.908, 5.288, 17.778], [0.367, 0.556, 13.168], [2.378, 1.698, 18.295], [8.008, 7.046, 23.666], [2.756, 0.047, 23.664], [3.08, 5.298, 21.852], [4.567, 5.265, 17.822], [0.315, 7.049, 23.612], [2.762, 3.379, 16.228], [5.566, 3.547, 23.615], [0.358, 8.796, 21.655], [2.756, 3.547, 23.668], [1.608, 5.297, 23.24], [8.007, 0.047, 23.664], [6.861, 8.796, 23.241], [3.42, 7.219, 15.957], [1.609, 1.795, 23.24], [2.053, 8.752, 17.979], [0.357, 5.298, 21.654], [9.754, 0.081, 19.954], [0.635, 8.737, 19.536], [1.715, 3.601, 19.717], [3.079, 1.799, 21.851], [8.331, 8.797, 21.851], [8.328, 5.298, 21.85], [5.931, 4.188, 16.37], [1.785, 10.426, 19.886], [4.408, 6.98, 19.911], [9.991, 1.924, 17.941], [8.007, 3.549, 23.667], [5.607, 1.789, 21.658], [8.422, 3.399, 18.433], [0.356, 1.788, 21.656], [3.195, 10.341, 18.356], [5.043, 2.638, 17.745], [6.859, 1.796, 23.242], [5.809, 8.627, 19.573], [3.148, 6.986, 18.006], [0.59, 5.276, 19.521], [3.155, 3.599, 18.204], [0.716, 1.746, 19.586], [4.194, 3.548, 22.144], [5.756, 2.019, 19.539], [2.756, 7.047, 23.665], [5.607, 8.795, 21.657], [4.741, 0.106, 19.812], [9.445, 0.048, 22.139], [6.859, 5.297, 23.242], [3.079, 8.797, 21.85], [0.316, 3.549, 23.61], [4.194, 7.049, 22.141], [5.566, 0.048, 23.613], [0.315, 0.048, 23.612], [8.295, 0.228, 16.07], [8.777, 0.116, 17.974], [1.75, 6.965, 19.642], [9.445, 7.048, 22.138], [7.287, 7.827, 13.88], [3.725, 9.752, 12.171], [7.14, 5.069, 17.922], [4.926, 8.872, 15.542], [3.603, 0.136, 16.429], [5.884, 9.419, 12.212], [4.606, 8.665, 17.959], [7.495, 1.627, 14.651], [9.824, 4.954, 17.899], [8.492, 7.092, 17.908], [2.532, 7.156, 13.5], [8.931, 6.38, 15.641], [9.93, 8.889, 17.898], [9.796, 9.777, 12.33], [5.651, 0.331, 14.703], [3.591, 1.671, 14.803], [9.708, 3.507, 20.05], [6.493, 5.471, 14.954], [0.587, 4.236, 15.764], [3.252, 9.299, 14.0], [6.812, 7.621, 16.365], [1.165, 5.78, 14.568]]}, "run_times": ["melt and quench of 2 cells with the learned potential PET-MAD, 64 runs (166 atoms): 3,061 to 6,061 s each on 4 vCPUs (AMD EPYC, Intel Xeon).", "r²SCAN relaxation, 127 runs (166 atoms): 162 to 914 s each on 16 vCPUs (AMD EPYC, Intel Xeon).", "HSE06 single point, 4 runs (166 atoms): 492 to 948 s each on 16 vCPUs (AMD EPYC, Intel Xeon)."]}